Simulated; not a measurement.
{"formula": "C12H12Eu2O16", "space_group": "P-1", "property": "magnetic ordering temperature, exchange couplings and magnons", "method": {"name": "r²SCAN+U (U = 5.4 eV on Eu) linear response, with a classical Monte Carlo", "program": "The DFT code and UppASD 6.0.2", "known_error": "Our tests had too few crystals with such spins to give its error."}, "notes": ["These values belong to the calculated collinear order, which may well not be the real one, and another order would have others.", "The spins are turned slightly, with all the electrons free to relax, and the energy is mapped on E = −Σ J e·e over pairs of unit vectors, so a positive J favours parallel spins.", "The response is on a k-mesh of 45 points, with 432 empty bands and a smearing of 0.05 eV.", "The Curie–Weiss temperature is much rougher than an ordering temperature, and can have the wrong sign where couplings compete.", "With the same couplings, quantum spins S would have mean-field and Curie–Weiss temperatures (S + 1)/S times as large as these classical ones.", "The model leaves out the spins' dipolar energy, which matters where they order at a few kelvin.", "With a U the couplings and magnons may still be too strong. Classical spins order too low, which can hide that in the temperature.", "The remaining notes are on the crystal's structure and ground state.", "r²SCAN puts Eu's filled 4f levels too high, which narrows the gap of a compound of divalent Eu or closes it, and its volume can be 5% too small. It also binds trivalent Eu too weakly, by about 0.6 eV for each Eu atom beyond its usual error, in our test against measurement.", "Beside the open 4f shell of trivalent Ce, Eu or Yb, the gap in r²SCAN+rVV10 usually opens at the 4f levels, and was 4 to 8 times too narrow in our tests on five oxides.", "r²SCAN+rVV10 can choose the wrong magnetic order, or give one to a crystal that really has none."], "caution": "Some of these results are doubtful; see the notes after them.", "structure": {"cell": {"a": 5.94, "b": 8.694, "c": 9.442, "alpha": 64, "beta": 78.25, "gamma": 86.85}, "sites": [["Eu", "2i", 0.0534, 0.251, 0.1603], ["H", "2i", 0.1404, 0.3224, 0.643], ["H", "2i", 0.164, 0.8597, 0.0468], ["H", "2i", 0.2844, 0.9408, 0.5265], ["H", "2i", 0.3462, 0.7391, 0.0108], ["H", "2i", 0.3163, 0.7872, 0.3153], ["H", "2i", 0.4112, 0.9357, 0.662], ["C", "2i", 0.2589, 0.3697, 0.3364], ["C", "2i", 0.2483, 0.9164, 0.27], ["C", "2i", 0.297, 0.4015, 0.5811], ["C", "2i", 0.3142, 0.4132, 0.8345], ["C", "2i", 0.384, 0.4364, 0.4211], ["C", "2i", 0.4118, 0.4646, 0.6603], ["O", "2i", 0.0738, 0.2822, 0.4081], ["O", "2i", 0.119, 0.959, 0.1701], ["O", "2i", 0.1575, 0.4977, 0.8769], ["O", "2i", 0.1996, 0.7893, 0.9876], ["O", "2i", 0.2739, 0.8979, 0.6425], ["O", "2i", 0.3027, 0.0202, 0.32], ["O", "2i", 0.3469, 0.4052, 0.1904], ["O", "2i", 0.3707, 0.2726, 0.9366]], "relaxed_in": "r²SCAN+rVV10", "starting_structure": "a measured one from the Crystallography Open Database"}, "values": {"curie_temperature_K": null}, "ground_state": {"method": "r²SCAN+rVV10", "program": "dft", "energy_above_hull_meV_per_atom": 105, "magnetic_order": "ferromagnetic", "kind_of_order_is_decided_in_this_method": false}, "notes_on_the_results": {"notes": ["None of the figures below is given as a value, since its Eu has the moment of the trivalent ion, whose real orbital moment cancels its spin, so that the real crystal may lack the model's spins on Eu.", "In this calculation it is an insulator. Its spins are Eu 6.00 μB, with what they induce around them.", "The chief couplings in meV, each with the first atom's number of such neighbours: Eu–Eu +0.12 (1 at 4.16 Å).", "All of one atom's couplings add up to: Eu +0.12 meV. The model fades them out between 7 and 14 Å, and each sum is of the faded ones, though the chief couplings are given whole.", "Cooled in UppASD, the model ends in another collinear order, 0.01 meV per spin below this order. That gain is 11.4% of the cooled state's energy. In that state the Eu–Eu pairs at 6.43 Å that are parallel in this order have a mean cosine of −1.00, and the Eu–Eu pairs at 9.44 Å that are parallel in this order have a mean cosine of −1.00.", "In a classical Monte Carlo (UppASD) the cooled state orders at 0.07 K, against 0.51 K in mean field. That state isn't the collinear order that was calculated. The Curie–Weiss temperature is +0.45 K.", "In our tests this response put near neighbours' couplings up to about 4 meV too far in favour of the order that it started from. With couplings as weak as these, that can decide whether the order is stable, and raise its temperature and its magnons' energies and speeds.", "The remaining notes are on the crystal's structure and ground state.", "Its Eu has a moment of about 6 μB, which marks it as trivalent, or nearly so. The real trivalent ion has no moment in its ground state, since its orbital moment, which is left out here, cancels its spin. r²SCAN+rVV10 also puts its one empty majority-spin 4f level at or just above the Fermi level, which closes any real gap or makes it far too narrow.", "The magnetic order is undecided, since the lowest states are too close to rank with confidence."]}, "run_times": {"this_property": ["r²SCAN+U single point (42 atoms, 45 k-points, spin-polarised, light settings): 19 s on 16 vCPUs (AMD EPYC).", "r²SCAN+U single point with exchange couplings (42 atoms, 45 k-points, spin-polarised): 6.7 min on 32 vCPUs (AMD EPYC).", "UppASD, classical Heisenberg Monte Carlo temperature scan with the model's ground state (2 spins and 51 couplings per cell, supercells of some thousands of spins): 30 s on 16 vCPUs (AMD EPYC).", "Together these used 3.8 vCPU-hours."]}}